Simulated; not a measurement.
{"step": "cyclo[C(CH2CH3)(O)CCHCHCH]* + O* → cyclo[C(CH2CH3)(O)CCCHCH]* + OH*", "face": "Ru(10-15)", "about": "Part of a network of reactions for the thermal atomic layer deposition of Ru on itself. The slab was cut from the crystal at rev-vdW-DF2's lattice (a = 2.711, c = 4.276 Å), and is 7.2 Å thick, with its lowest 50% of atoms held. It has narrow (0001) terraces, between steps of both close-packed sorts. In rev-vdW-DF2's tests of this slab with Cl, CO and an adatom, a finer k-mesh than the energies' moved an energy of adsorption by up to 0.01 eV (0.6%), a wider cell (where the site was the same) by 0.01 eV (0.6%), and more held layers by 0.13 eV (7.0%), where the percentages are of those energies' mean size.", "method": "Plane-wave PAW DFT in our DFT code. rev-vdW-DF2 made the structures and vibrations, from starts that learned potentials proposed, and r²SCAN+rVV10, optB88-vdW and RPBE are single points on those structures. optB88-vdW is close kin to rev-vdW-DF2, so their agreement shows little, and RPBE has no dispersion, so it binds large fragments too weakly. A star marks what is adsorbed. Each fragment is alone in its cell on a clean face, where a film that grows is crowded and rough. Energies are electronic, with no zero-point energy unless they say so. The slab is Ru80, with its lowest 40 atoms held, in a cell of 1.35 nm² by 25 Å, with a dipole correction. Its k-mesh is 2×2 shifted for structures and 3×3 for energies, which are extrapolated from a Gaussian smearing of 0.2 eV. Each energy had a search for lower electronic states. rev-vdW-DF2's also tested for a magnet, and the other methods have spin only where it found one. Wavenumbers are with the slab held still, so by the reduced mass the stretch of a bond to one of its atoms is too low, by up to about half where that atom is much the lighter. Reactants and products are each at their lowest found, and apart, from runs that aren't among those timed here. Atoms count as bonded within 1.22 times the sum of their covalent radii plus 0.1 Å, and hollows of different stacking aren't told apart.", "search": "The learned potential PET-MAD began 18 scans and 40 guesses with the bonds half made, and refined the lowest, which it also tried at 24 other places. Another learned potential climbed from 32 copies of the lowest tops. DFT tried 2 of the lowest paths, and a lower one may exist. Moves between sites and conformers are taken to be faster than the step. One calculator jumped between all these structures, which is the likely cause of any warning on its trajectory's energy.", "known_errors": ["Against 15 barriers of small molecules on Ru, Rh, Ir and NiAl, derived from measurements (three are those of functionals that match molecular beams, one of them RPBE), the mean absolute error was 0.41 eV (46% of the mean size) in rev-vdW-DF2, 0.50 (55%) in r²SCAN+rVV10, 0.35 (39%) in optB88-vdW and 0.16 (18%) in RPBE. On average rev-vdW-DF2 put the 7 from the gas 0.56 eV (77%) too low, the 5 splittings on the surface 0.29 eV (31%) too low and the 3 recombinations 0.28 eV (22%) too high. In rev-vdW-DF2, 29 differences between them of over 0.2 eV (0.87 on average) were 58% off, and 86% had the right sign. So rev-vdW-DF2 missed our pass mark (0.2 eV and 25%, with differences under 50% off and 85% right in sign). RPBE met it. Trends between faces are barely tested. No measured case had a halogen, a precursor or a large ligand, or was on Mo or a silicide.", "A random 162 steps were searched again on PET-MAD alone, about three times as hard and from another seed. In rev-vdW-DF2 its top was over 0.1 eV lower (about 14% of a typical barrier) in 24, and that much higher in 11. Only 10 of the lower ones were converged saddles that lead to the products, and those were at most 0.5 eV lower.", "As a test of the program alone, VASP made r²SCAN+rVV10 single points on the same structures for 1099 steps of smaller fragments without spin. Its barriers differed from our DFT code's by a mean 0.004 eV (0.6% of their mean size), and by at most 0.03."], "outcome": "The top is a saddle that was converged on DFT's forces, with a negative curvature along its mode. DFT relaxations from its two sides gave the structures before and after it. Those could stop at 0.05 eV/Å, so either may be a shelf and no true minimum.", "top_above_the_reactants_eV": {"rev-vdW-DF2": 1.54, "r²SCAN+rVV10": 1.6, "optB88-vdW": 1.63, "RPBE": 1.61, "range": "0.09 eV, 6% of their mean size (0.09 eV without RPBE)"}, "reaction_energy_eV": {"rev-vdW-DF2": 0.18, "r²SCAN+rVV10": 0.17, "optB88-vdW": 0.23, "RPBE": 0.08, "range": "0.15 eV, 91% of their mean size (0.06 eV without RPBE)", "signs": "agree"}, "rates": {"about": "By transition-state theory, at kT/h over the highest in free energy of the top and the two sides, with no tunnelling, diffusion or count of equivalent paths. Where two fragments meet, a constant is per site, and is to be multiplied by both coverages. The adsorbate's atoms vibrate harmonically on a rigid slab, with imaginary modes and those under 50 cm⁻¹ raised to that, which understates the entropy of what is loosely bound.", "°C": [200, 300, 400], "forward": {"rev-vdW-DF2_zero_point_change_to_the_top_eV": -0.16, "rev-vdW-DF2_prefactor_over_the_top_at_300_°C_per_s": "9.1e+12", "log10_rate_constant_per_s": {"rev-vdW-DF2": [-1.8, 0.9, 2.7], "r²SCAN+rVV10": [-2.5, 0.3, 2.2], "optB88-vdW": [-2.8, 0.0, 2.0], "RPBE": [-2.6, 0.2, 2.2], "range": [1.0, 0.9, 0.7], "range_without_RPBE": [1.0, 0.9, 0.7]}}, "backward": {"rev-vdW-DF2_zero_point_change_to_the_top_eV": -0.13, "rev-vdW-DF2_prefactor_over_the_top_at_300_°C_per_s": "2.8e+12", "log10_rate_constant_per_s": {"rev-vdW-DF2": [-0.6, 1.7, 3.3], "r²SCAN+rVV10": [-1.5, 1.0, 2.7], "optB88-vdW": [-1.2, 1.2, 2.9], "RPBE": [-2.5, 0.1, 2.0], "range": [1.9, 1.6, 1.3], "range_without_RPBE": [0.9, 0.7, 0.6]}}}, "in_rev-vdW-DF2": {"apart": {"cyclo[C(CH2CH3)(O)CCHCHCH]*": "O to 2 Ru; C to 2 Ru; C to 1 Ru (×3)", "O*": "O to 2 Ru", "cyclo[C(CH2CH3)(O)CCCHCH]*": "O to 2 Ru; C to 2 Ru (×2); C to 1 Ru (×2)", "OH*": "O to 2 Ru"}, "along_the_path": {"before": {"eV_against_the_top_on_the_structures_mesh": -1.63, "parting_C11–H12_Å": 1.13, "forming_H12–O17_Å": 3.46, "bonded": "O to 2 Ru (×2); C to 2 Ru (×2); C to 1 Ru (×2)"}, "top": {"eV_against_the_top_on_the_structures_mesh": 0.0, "parting_C11–H12_Å": 1.47, "forming_H12–O17_Å": 1.33, "bonded": "O to 2 Ru; C to 2 Ru (×2); H to 1 Ru; C to 1 Ru (×2); O to 3 Ru"}, "after": {"eV_against_the_top_on_the_structures_mesh": -1.3, "parting_C11–H12_Å": 3.61, "forming_H12–O17_Å": 0.98, "bonded": "O to 2 Ru (×2); C to 2 Ru (×2); C to 1 Ru (×2)"}}, "at_the_top": {"bonds_to_the_slab_Å": {"O9–Ru(s)": [2.01, 2.23], "C10–Ru(s)": [2.0, 2.28], "C11–Ru(s)": [2.22, 2.25], "H12–Ru(s)": [1.94], "C13–Ru(s)": [2.31], "C15–Ru(s)": [2.15], "O17–Ru(s)": [2.08, 2.12, 2.26]}, "own_bonds_Å": {"C1–C5": 1.53, "C5–C8": 1.54, "C8–O9": 1.45, "C8–C10": 1.51, "C10–C11": 1.43, "C11–C13": 1.5, "C8–C15": 1.54, "C13–C15": 1.45}, "bader_charge_e": -1.82, "bader_charges_e": {"C1": 0.02, "C5": 0.05, "C8": 0.46, "O9": -0.96, "C10": -0.28, "C11": -0.36, "C13": -0.13, "C15": -0.16, "O17": -0.93}, "work_function_eV": {"clean": 4.87, "with_it": 4.57}, "d_band_centre_of_the_bonded_atoms_when_clean_eV": -1.44, "largest_move_of_a_slab_atom_Å": 0.1, "wavenumbers_cm-1": "1667i 80 94 148 164 181 209 244 268 285 289 311 376 418 463 472 501 545 581 656 716 746 773 838 881 928 936 971 986 1007 1036 1042 1104 1141 1204 1228 1241 1268 1299 1365 1365 1419 1448 1455 2921 2945 2961 2991 3009 3017 3030", "structure_Å": "C1 0.00 0.00 3.58; H2 0.77 -0.73 3.87; H3 -0.44 0.40 4.51; H4 -0.79 -0.54 3.04; C5 0.58 1.13 2.74; H6 1.32 1.72 3.32; H7 -0.22 1.83 2.44; C8 1.28 0.69 1.45; O9 1.60 1.91 0.73; C10 0.39 -0.16 0.57; C11 0.74 -1.54 0.67; H12 -0.47 -2.21 1.17; C13 2.08 -1.60 1.34; H14 2.42 -2.49 1.88; C15 2.47 -0.26 1.70; H16 3.11 -0.07 2.57; O17 -1.76 -2.53 1.25; Ru(s) 1.04 1.87 -1.42; Ru(s) 3.39 2.07 -0.16; Ru(s) 1.31 -0.86 -1.39; Ru(s) -1.05 0.28 -0.73; Ru(s) -0.68 -2.50 -0.74; Ru(s) 3.62 -0.62 -0.07; Ru(s) -2.65 -4.01 0.02; Ru(s) -2.96 -1.36 0.02"}}, "run_times": ["a search for a fragment's poses with the learned potential PET-MAD (96 atoms): 886 s on 16 vCPUs (Intel Xeon).", "a search for a step's saddles with the learned potential PET-MAD (97 atoms): 2,475 s on 16 vCPUs (Intel Xeon).", "rev-vdW-DF2 search for a saddle and its ends in our DFT code, with the learned potential PET-MAD choosing the steps (97 atoms): 1,407 s on 16 vCPUs (AMD EPYC).", "rev-vdW-DF2 relaxation of a slab in our DFT code (80 atoms): 45 s on 16 vCPUs (AMD EPYC).", "rev-vdW-DF2 single point on a slab in our DFT code, with a search for lower electronic states, 3 runs (80 to 97 atoms): 31 to 645 s each on 16 vCPUs (AMD EPYC).", "r²SCAN+rVV10 single point on a slab in our DFT code, with a search for lower electronic states, 2 runs (80 to 97 atoms): 170 to 572 s each on 16 vCPUs (AMD EPYC, Intel Xeon).", "optB88-vdW single point on a slab in our DFT code, with a search for lower electronic states, 2 runs (80 to 97 atoms): 45 to 154 s each on 16 vCPUs (AMD EPYC, Intel Xeon).", "RPBE single point on a slab in our DFT code, with a search for lower electronic states, 2 runs (80 to 97 atoms): 39 to 95 s each on 16 vCPUs (AMD EPYC, Intel Xeon).", "searches for saddles and their ends with a learned potential, and not DFT (97 atoms): 34 s on one shared H100.", "rev-vdW-DF2 force constants of an adsorbate by finite differences in our DFT code, 3 runs (97 atoms): 652 to 3,617 s each on 16 vCPUs (AMD EPYC, Intel Xeon)."]}